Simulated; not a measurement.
{"formula": "KTaP2O6(P2O7)", "space_group": "P2_12_12_1", "property": "vacancy", "of": {"defect": "P vacancy", "site": ["P", "4a", 0.0803, 0.3921, 0.5729], "charge": 0}, "method": {"name": "r²SCAN supercell, relaxed in a fixed cell", "program": "dft", "known_error": "In 25 pure metals the vacancy's energy was 0.3 eV from the measured one on average and up to 1.1 eV off, and five vacancies other than O's in compounds with a gap were 0.2 to 1.1 eV too low; no alloy or metallic compound was checked, and of magnetic compounds only two oxides, whose O vacancies were 0.3 and 0.9 eV too high."}, "notes": ["It is in a supercell of 152 atoms that repeats every 11.0 Å.", "In the compound the chemical potential of P is at most its element's, and wherever it is lower, the vacancy costs less by as much.", "Only the neutral defect was calculated, though in a crystal with a gap a charged one may cost less.", "An element's sites are numbered in the order in which the structure lists them.", "The values leave out spin–orbit coupling.", "The remaining notes are on the crystal's structure and ground state.", "In a wide-gap oxide of Ti, V, Nb, Ta, Mo or W, the gap in r²SCAN is typically 0 to 15% below the measured edge of absorption, by our tests.", "With spin–orbit coupling a gap in r²SCAN is usually too narrow, so it needn't be nearer the real one than the gap without."], "caution": "Some of these results are doubtful; see the notes after them.", "values": {"formation_energy_with_its_atom_put_in_its_element_eV": 10.94, "the_same_with_no_atom_moved_eV": 15.5, "element_as": "black P (space group Cmce; measured enthalpies usually start from red P or else from white P, which lies higher)", "change_of_net_moment_muB": 1.0}, "structure": {"cell": {"a": 7.072, "b": 8.453, "c": 17.972}, "sites": [["K", "4a", 0.2402, 0.2006, 0.024], ["Ta", "4a", 0.2273, 0.7812, 0.7906], ["P", "4a", 0.0587, 0.7868, 0.073], ["P", "4a", 0.0803, 0.3921, 0.5729], ["P", "4a", 0.0992, 0.8418, 0.3207], ["P", "4a", 0.0984, 0.4005, 0.8344], ["O", "4a", 0.0083, 0.2688, 0.5119], ["O", "4a", 0.0052, 0.8328, 0.8542], ["O", "4a", 0.042, 0.557, 0.5543], ["O", "4a", 0.0523, 0.8414, 0.4], ["O", "4a", 0.0683, 0.3005, 0.2317], ["O", "4a", 0.0833, 0.8321, 0.7022], ["O", "4a", 0.0989, 0.399, 0.9158], ["O", "4a", 0.1168, 0.2394, 0.3828], ["O", "4a", 0.1346, 0.563, 0.7976], ["O", "4a", 0.15, 0.9361, 0.0919], ["O", "4a", 0.185, 0.9974, 0.2905], ["O", "4a", 0.1978, 0.6384, 0.0787], ["O", "4a", 0.2436, 0.7075, 0.2961]], "relaxed_in": "r²SCAN", "starting_structure": "a calculated one from the Materials Project"}, "ground_state": {"method": "r²SCAN", "program": "dft", "energy_above_hull_meV_per_atom": 0, "magnetic_order": "none"}, "notes_on_the_results": {"notes": ["Those differ slightly, which adds to the error of any difference between the runs, and can by itself fail a check.", "Of the sites that DFT relaxed, the cheapest is P2.", "Relaxing moves the nearest atoms: 4 O by between 0.21 Å inwards and 0.74 Å outwards. That counts only the distance from the site, and the whole move is up to 1.33 Å. The distances that shorten by 0.4 Å or more, to under 3.6 Å, are 1 O–O from 2.53 to 1.20 Å, 1 K–O from 4.35 to 3.16 Å, 1 O–Ta from 4.10 to 3.27 Å, 1 O–P from 3.79 to 3.09 Å, 2 O–P from 3.96 to 3.41 Å, 1 O–O from 4.48 to 2.89 Å and 9 more, which may include new bonds. Further out, 1 P and 2 O move by 0.6 to 1.3 Å.", "Some of its spins oppose each other, with up to 0.6 μB on one atom. The crystal's gap in r²SCAN is 4.32 eV, and the vacancy leaves 5.0 electrons in it, about 0.5 eV above the valence band, and 3.0 empty states in it, about 2.0 eV above the valence band. Further empty levels lie down to about 0.3 eV under the conduction band, and further filled levels lie up to about 0.2 eV above the valence band.", "A learned potential (PET-OMat) gave DFT its first guesses. It also pushed the atoms around this vacancy to look for other minima, and the lowest that it reached in that way led DFT to a higher form. 20 further starting structures for DFT, on two of the sites, had a new bond or two between the vacancy's anions, or one anion moved into the empty site. One of the first kind gave the lowest form, though those anions moved apart again. Such a starting structure might lower another site too. Also relaxed: P1 from a starting structure with bonded anions, 0.03 eV higher (its largest move is O's 1.02 Å, its shortest new contact is O–O at 1.20 Å and its highest filled level lies about 1.0 eV above the valence band); P2 from its first guess, 0.04 eV higher (its largest move is O's 1.41 Å, its shortest new contact is O–O at 1.20 Å and its highest filled level lies about 1.1 eV above the valence band); P2 from a starting structure with an anion in the empty site, 0.12 eV higher (its largest move is O's 2.93 Å, its shortest new contact is O–O at 1.29 Å and its highest filled level lies about 0.9 eV above the valence band); P1 from its first guess, 0.17 eV higher; P2 from a pushed guess, 0.26 eV higher; P2 from a starting structure with bonded anions, 0.54 eV higher; P1 from a starting structure with bonded anions, 0.80 eV higher; P1 from a starting structure with bonded anions, 0.91 eV higher; P2 from a starting structure with bonded anions, 1.00 eV higher; P1 from a starting structure with bonded anions, 1.26 eV higher; P2 from a starting structure with bonded anions, 1.34 eV higher; P2 from a starting structure with bonded anions, 1.49 eV higher; and 4 more. Further sites were relaxed only with that potential, which can't rule out P4 and P3.", "The remaining notes are on the crystal's structure and ground state.", "The ground state's band edges weren't searched for again with spin–orbit coupling, so its gap with that may be too wide."]}, "run_times": {"this_property": ["Choice of a supercell: 2 s on 16 vCPUs (AMD EPYC).", "The learned potential PET-OMat, relaxations of a supercell with a vacancy (151 atoms, 4 defect positions): 14 min on 16 vCPUs (AMD EPYC).", "r²SCAN relaxation in a fixed cell, 54 runs (4 k-points): from 77 s (152 atoms, 14 steps) to 20 min (151 atoms, spin-polarised, 27 steps) on 16 vCPUs, summing to 4.0 h.", "r²SCAN single point, 60 runs: from 25 s (76 atoms, 16 k-points) to 5.5 min (151 atoms, 4 k-points, spin-polarised) on 16 vCPUs, summing to 1.7 h.", "r²SCAN single point (151 atoms, 4 k-points, spin-polarised): 9.2 min on 16 vCPUs (Intel Xeon).", "Together these used 99 vCPU-hours.", "Its runs, timed or not, include those on the perfect crystal, but not any shared ones behind its element's energy."]}}